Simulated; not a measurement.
{"formula": "LaY2AlC", "space_group": "P4/mmm", "property": "orbital make-up of the electronic states", "method": {"name": "r²SCAN, with Löwdin's projections of the states", "program": "our DFT code", "known_error": "In our tests on 61 crystals, our DFT code and VASP agreed within 0.05 eV on a centre and 1 point on a share nine times in ten, but another choice of orbitals often changes a share by 10 to 60% of itself, and typically moves a centre by 0.1 eV, or by 0.3 for an early metal's d and 0.7 for a metal's p."}, "notes": ["Our DFT code projects the states on free atoms' orbitals, made orthogonal by Löwdin's method, and our own script averages over energy, so counts and shares are approximate.", "A shell's centre is the mean energy of the middle 80% of its filled states, over all its element's atoms, and its marks are the means around their 10% and 90% points. Its count includes its share of the bonds, so a formally empty shell has one too.", "Energies are from the Fermi level, and states are counted down to −12 eV, or −17 for La 5d, Y 4d, Al 3p and C 2p. A shell may have gaps between its marks, so its centre is a mean and needn't be a level. Weight in a distant band can pull a mark far out, and the centre too.", "Densities of states are of both spins, and are converged to about 5%, except beside narrow peaks and in dips. Those at the Fermi level are averaged over about 0.1 eV, so beside a steep edge they take in its tail.", "The rest of the states lies in shells that aren't named, such as most elements' outer s, or in no orbital, as between the atoms. Most metals' empty p shells aren't projected on, so their neighbours' counts and shares take in part of that weight.", "The d shells of La and Y are wide enough to take in part of the neighbours' states, so their weight in the filled states and at the Fermi level can be too high.", "The f shell of La is empty in the free atom, so its count is mixed in from other states, and its weight in the filled states and at the Fermi level depends much on the projection."], "values": {"filled_shells": {"La 5d": {"electrons_per_atom": 2.1, "centre_eV": -1.68, "lower_mark_eV": null, "upper_mark_eV": -0.4}, "La 4f": {"electrons_per_atom": 0.2, "centre_eV": -1.25, "lower_mark_eV": -4.3, "upper_mark_eV": -0.3}, "Y 4d": {"electrons_per_atom": 1.8, "centre_eV": null, "lower_mark_eV": null, "upper_mark_eV": -0.4}, "Al 3p": {"electrons_per_atom": 2.6, "centre_eV": -0.95, "lower_mark_eV": -2.5, "upper_mark_eV": -0.3}, "C 2p": {"electrons_per_atom": 3.3, "centre_eV": -1.84, "lower_mark_eV": -3.1, "upper_mark_eV": -0.7}}, "states_at_the_fermi_level_per_eV_per_atom": 0.29, "mean_states_per_eV_per_atom_in_ranges_from_the_fermi_level": {"−1.5 to 0 eV": 0.99, "−0.3 to 0 eV": 0.47, "0 to 0.3 eV": 0.26, "0 to 1.5 eV": 0.52}, "shares_at_the_fermi_level_percent": {"Y 4d": 41, "Al 3p": 26, "La 5d": 16, "C 2p": 10, "La 4f": 2, "the rest": 5}, "states_at_the_fermi_level_per_eV_per_atom_of_its_element": {"La 5d": 0.24, "La 4f": 0.024, "Y 4d": 0.3, "Al 3p": 0.38, "C 2p": 0.14}}, "structure": {"cell": {"a": 4.933, "c": 5.169}, "sites": [["La", "1a", 0, 0, 0], ["Y", "2e", 0, 0.5, 0.5], ["Al", "1c", 0.5, 0.5, 0], ["C", "1b", 0, 0, 0.5]], "relaxed_in": "r²SCAN", "starting_structure": "a calculated one from the Alexandria database"}, "ground_state": {"method": "r²SCAN", "program": "our DFT code", "energy_above_hull_meV_per_atom": 56, "magnetic_order": "none"}, "notes_on_the_results": {"notes": ["Part of Y 4d lies far down, among the s bands, which pull its lower mark down to −6.7 eV, and can pull its centre too, which comes out at −1.71 eV, so neither is given as a value.", "Part of La 5d lies far down, among the s bands, which pull its lower mark down to −5.8 eV, so that isn't given as a value.", "Within 1.5 eV of the Fermi level the density of states, per eV and atom and averaged over about 0.1 eV, is highest (1.32) at −0.85 eV. It stays above half of that from −1.48 to −0.23 eV. Within 1.5 eV of the Fermi level it is lowest (0.24) at +0.05 eV."]}, "run_times": {"this_property": ["Our DFT code, r²SCAN single point with density of states (5 atoms, 7×7×7 k-mesh, 13×13×13 k-mesh for the density of states): 22 s on 4 vCPUs (AMD EPYC)."]}}